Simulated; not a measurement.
{"formula": "CsH2Br3", "space_group": "C2/c", "property": "electric field gradients and quadrupole couplings", "method": {"name": "r²SCAN+rVV10", "program": "dft", "known_error": "In our tests on 74 crystals, 83 quadrupole couplings of various elements lay typically 10% from the measured ones, and within 25% four times in five, though small ones can be far off."}, "notes": ["The gradients are for atoms at rest. Vzz is the tensor's principal value of largest size. A coupling is the size of eQVzz/h, for the isotope's tabulated quadrupole moment Q (Stone, IAEA, INDC(NDS)-0833, 2021). A site's number counts its element's sites in the structure's order.", "Our tests had no ²H.", "The remaining notes are on the crystal's structure and ground state.", "The gap of a halide in r²SCAN+rVV10 is typically 25 to 35% too narrow, by our tests."], "caution": "The crystal's structure or ground state is in some doubt; see the notes after the results.", "values": {"sites": {"Cs": {"Vzz_1e21_V_per_m2": 4.26, "asymmetry": 0.19, "isotope": "133Cs", "quadrupole_coupling_size_MHz": 0.354, "highest_NQR_line_MHz": 0.075}, "H": {"Vzz_1e21_V_per_m2": 0.88, "asymmetry": 0.04, "isotope": "2H", "quadrupole_coupling_size_MHz": 0.061, "highest_NQR_line_MHz": 0.046}, "Br1": {"Vzz_1e21_V_per_m2": -16.6, "asymmetry": 0.45, "Vzz_axis": "at 88° to the line to its nearest atom, an H", "isotope": "79Br", "quadrupole_coupling_size_MHz": 124, "highest_NQR_line_MHz": 63.9}, "Br2": {"Vzz_1e21_V_per_m2": 45.3, "asymmetry": 0.11, "Vzz_axis": "towards a neighbouring H", "isotope": "79Br", "quadrupole_coupling_size_MHz": 338, "highest_NQR_line_MHz": 170}}}, "structure": {"cell": {"a": 11.903, "b": 8.458, "c": 7.707, "beta": 122.96}, "sites": [["Cs", "4e", 0, 0.2122, 0.25], ["H", "8f", 0.126, 0.3649, 0.7519], ["Br", "4e", 0, 0.7876, 0.25], ["Br", "8f", 0.2094, 0.4822, 0.7153]], "relaxed_in": "r²SCAN+rVV10", "starting_structure": "a guess, made by putting other elements into another crystal's structure, and relaxing or resizing it with learned potentials"}, "ground_state": {"method": "r²SCAN+rVV10", "program": "dft", "energy_above_hull_meV_per_atom": 0, "magnetic_order": "none"}, "notes_on_the_results": {"notes": ["By Löwdin's projections, Br1's p orbital along the axis of Vzz holds 1.91 electrons, and the two across it 1.73 each on average; Br2's p orbital along the axis of Vzz holds 1.44 electrons, and the two across it 1.90 each on average. These counts move charge from anions to cations, so they compare only between sites with like neighbours, and to about 0.03 electron. In our tests such counts followed large changes of a gradient, but not always those of about 10%.", "The remaining notes are on the crystal's structure and ground state.", "The crystal's relaxation moved far from the starting structure."]}, "run_times": {"this_property": ["r²SCAN+rVV10 single point with electric field gradients (12 atoms, 5×5×5 k-mesh): 4 s on 16 vCPUs (AMD EPYC).", "r²SCAN+rVV10 single point (12 atoms, 5×5×5 k-mesh): 6 s on 16 vCPUs (AMD EPYC).", "Together these used 2.7 vCPU-minutes."]}}